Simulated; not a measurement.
{"material": "amorphous Zn₀.₉Si₀.₁O₁.₁ on GaN", "family": "amorphous insulators on GaN and silicon carbide", "design": {"channel": "GaN", "host": "Zn", "guest": "Si", "share": 0.1, "nitrogen": 0}, "what": "one periodic stack of amorphous Zn₀.₉Si₀.₁O₁.₁ and GaN(0001), with two interfaces", "formula": "Ga120Zn62H18N120O85Si7", "method": "Quenched from the melt with the learned potential PET-MAD, and partly relaxed in r²SCAN with the channel's inner planes held. The barriers use this stack's line-up, HSE06 edges for the channel, and dielectric-dependent PBE0 edges for the vibrating glass. The channel is two mirrored halves, whose backs are capped with hydrogen and face each other across a gap.", "check_against_measurements": {"summary": "Barriers for holes were compared with 18 photoemission values from three groups, mostly of simple oxides on GaN. A change of insulator within one group's values was 0.63 eV off, against 1.03 eV for predicting no change, but among the metal oxides alone it was hardly better than predicting no change. Barriers for electrons failed the same check (1.6 eV off, no better than no change), and oxynitrides, the interface's own dipole and the other properties are unchecked.", "properties": {"barrier for holes": {"bar": "missed, with an error in a change of 0.63 eV, where 0.5 was allowed and predicting no change gives 1.03", "least_change_taken_as_resolved": "0.65 eV"}}, "failed": {"barrier for electrons": "an error in a change of 1.63 eV, against a bar of 0.50 and 1.60 for predicting no change"}}, "known_limit": "Against 12 measured cases on GaN and SiC, ten of this method's conduction edges were within about 0.8 eV, as often high as low. MgO's was about 3 eV too low, and that of an oxide of Al and Ti 1.5 eV too high. So a change in the barrier for electrons between insulators was no better than predicting none.", "caveats": ["By our own rule, a cell is partly crystallised if its cations' strongest Bragg peak is over half a perfect crystal's. Glassy ones have 0.15 to 0.4 of it, and some lie between.", "The hybrid's gaps of these glasses can miss those of real films by about 2 eV either way. Silica's is 9.9 eV against a measured 8.9 (Afanas'ev and Stesmans, 2000), and MgO's barriers on GaN are 2.3 eV for holes and 0.1 for electrons, against a measured 1.2 and 2.8 (Supardan and colleagues, 2019)."], "against_photoemission": "This very pair wasn't compared. In the check's ZnO on GaN, the barrier for holes is 0.71 eV below one group's measured value. This design may miss by another amount.", "quench_ps": 14.4, "partly_crystallised": false, "strongest_bragg_peak_of_the_cations": 0.187, "barriers_ev": {"electrons": -0.359, "holes": 0.952}, "r2scan_gap_at_one_k_point_ev": 1.928, "largest_force_left_ev_angstrom": 0.153, "structure_from_learned_potential": {"lattice_angstrom": [[9.567, 5.524, 0.0], [-9.567, 5.524, 0.0], [0.0, 0.0, 49.111]], "sites_fractional": [["Ga", 0.9979, 0.4988, 0.5732], ["Ga", 0.164, 0.8334, 0.572], ["Ga", 0.0022, 0.0024, 0.5725], ["Ga", 0.1696, 0.3385, 0.5701], ["Ga", 0.3334, 0.6708, 0.57], ["Ga", 0.3328, 0.171, 0.5711], ["Ga", 0.4996, 0.5052, 0.5683], ["Ga", 0.669, 0.8359, 0.5719], ["Ga", 0.4997, 0.0043, 0.5702], ["Ga", 0.6694, 0.3388, 0.5709], ["Ga", 0.8339, 0.6684, 0.5716], ["Ga", 0.8316, 0.1641, 0.5707], ["N", 0.1646, 0.6662, 0.5589], ["N", 0.331, 0.0024, 0.5586], ["N", 0.1676, 0.171, 0.5583], ["N", 0.3327, 0.5045, 0.5567], ["N", 0.5016, 0.8369, 0.5584], ["N", 0.5001, 0.3367, 0.558], ["N", 0.668, 0.6701, 0.558], ["N", 0.8344, 0.9996, 0.5581], ["N", 0.6671, 0.1699, 0.5578], ["N", 0.836, 0.5026, 0.5581], ["N", 0.0002, 0.8358, 0.5584], ["N", 0.9999, 0.3338, 0.5589], ["Ga", 0.1657, 0.6664, 0.5188], ["Ga", 0.3325, 0.9999, 0.5186], ["Ga", 0.1664, 0.1667, 0.5185], ["Ga", 0.3329, 0.5004, 0.5175], ["Ga", 0.5008, 0.8337, 0.5185], ["Ga", 0.5, 0.3331, 0.5182], ["Ga", 0.6679, 0.6679, 0.5183], ["Ga", 0.8338, 0.9998, 0.5186], ["Ga", 0.6669, 0.1672, 0.5183], ["Ga", 0.8341, 0.5006, 0.5187], ["Ga", 0.0001, 0.8339, 0.5188], ["Ga", 0.9998, 0.3338, 0.5188], ["N", 0.0, 0.5, 0.5054], ["N", 0.1667, 0.8333, 0.5054], ["N", 0.0, 0.0, 0.5054], ["N", 0.1667, 0.3333, 0.5054], ["N", 0.3333, 0.6667, 0.5054], ["N", 0.3333, 0.1667, 0.5054], ["N", 0.5, 0.5, 0.5054], ["N", 0.6667, 0.8333, 0.5054], ["N", 0.5, 0.0, 0.5054], ["N", 0.6667, 0.3333, 0.5054], ["N", 0.8333, 0.6667, 0.5054], ["N", 0.8333, 0.1667, 0.5054], ["Ga", 0.0, 0.5, 0.4655], ["Ga", 0.1667, 0.8333, 0.4655], ["Ga", 0.0, 0.0, 0.4655], ["Ga", 0.1667, 0.3333, 0.4655], ["Ga", 0.3333, 0.6667, 0.4655], ["Ga", 0.3333, 0.1667, 0.4655], ["Ga", 0.5, 0.5, 0.4655], ["Ga", 0.6667, 0.8333, 0.4655], ["Ga", 0.5, 0.0, 0.4655], ["Ga", 0.6667, 0.3333, 0.4655], ["Ga", 0.8333, 0.6667, 0.4655], ["Ga", 0.8333, 0.1667, 0.4655], ["N", 0.1667, 0.6667, 0.4525], ["N", 0.3333, 1.0, 0.4525], ["N", 0.1667, 0.1667, 0.4525], ["N", 0.3333, 0.5, 0.4525], ["N", 0.5, 0.8333, 0.4525], ["N", 0.5, 0.3333, 0.4525], ["N", 0.6667, 0.6667, 0.4525], ["N", 0.8333, 1.0, 0.4525], ["N", 0.6667, 0.1667, 0.4525], ["N", 0.8333, 0.5, 0.4525], ["N", 0.0, 0.8333, 0.4525], ["N", 1.0, 0.3333, 0.4525], ["Ga", 0.1667, 0.6667, 0.4127], ["Ga", 0.3333, 1.0, 0.4127], ["Ga", 0.1667, 0.1667, 0.4127], ["Ga", 0.3333, 0.5, 0.4127], ["Ga", 0.5, 0.8333, 0.4127], ["Ga", 0.5, 0.3333, 0.4127], ["Ga", 0.6667, 0.6667, 0.4127], ["Ga", 0.8333, 1.0, 0.4127], ["Ga", 0.6667, 0.1667, 0.4127], ["Ga", 0.8333, 0.5, 0.4127], ["Ga", 0.0, 0.8333, 0.4127], ["Ga", 1.0, 0.3333, 0.4127], ["N", 0.0, 0.5, 0.3996], ["N", 0.1667, 0.8333, 0.3996], ["N", 0.0, 0.0, 0.3996], ["N", 0.1667, 0.3333, 0.3996], ["N", 0.3333, 0.6667, 0.3996], ["N", 0.3333, 0.1667, 0.3996], ["N", 0.5, 0.5, 0.3996], ["N", 0.6667, 0.8333, 0.3996], ["N", 0.5, 0.0, 0.3996], ["N", 0.6667, 0.3333, 0.3996], ["N", 0.8333, 0.6667, 0.3996], ["N", 0.8333, 0.1667, 0.3996], ["Ga", 0.0, 0.5, 0.3598], ["Ga", 0.1667, 0.8333, 0.3598], ["Ga", 0.0, 0.0, 0.3598], ["Ga", 0.1667, 0.3333, 0.3598], ["Ga", 0.3333, 0.6667, 0.3598], ["Ga", 0.3333, 0.1667, 0.3598], ["Ga", 0.5, 0.5, 0.3598], ["Ga", 0.6667, 0.8333, 0.3598], ["Ga", 0.5, 0.0, 0.3598], ["Ga", 0.6667, 0.3333, 0.3598], ["Ga", 0.8333, 0.6667, 0.3598], ["Ga", 0.8333, 0.1667, 0.3598], ["N", 0.1667, 0.6667, 0.3467], ["N", 0.3333, 1.0, 0.3467], ["N", 0.1667, 0.1667, 0.3467], ["N", 0.3333, 0.5, 0.3467], ["N", 0.5, 0.8333, 0.3467], ["N", 0.5, 0.3333, 0.3467], ["N", 0.6667, 0.6667, 0.3467], ["N", 0.8333, 1.0, 0.3467], ["N", 0.6667, 0.1667, 0.3467], ["N", 0.8333, 0.5, 0.3467], ["N", 0.0, 0.8333, 0.3467], ["N", 1.0, 0.3333, 0.3467], ["H", 0.3333, 1.0, 0.326], ["H", 0.1667, 0.1667, 0.326], ["H", 0.3333, 0.5, 0.326], ["H", 0.5, 0.8333, 0.326], ["H", 0.6667, 0.6667, 0.326], ["H", 0.6667, 0.1667, 0.326], ["H", 0.8333, 0.5, 0.326], ["H", 0.0, 0.8333, 0.326], ["H", 1.0, 0.3333, 0.326], ["Ga", 0.0019, 0.5013, 0.999], ["Ga", 0.1647, 0.8292, 0.0018], ["Ga", 0.0044, 0.9987, 0.0023], ["Ga", 0.1678, 0.332, 0.9998], ["Ga", 0.3321, 0.6651, 0.9973], ["Ga", 0.3341, 0.1636, 0.9996], ["Ga", 0.5013, 0.4958, 0.0005], ["Ga", 0.6738, 0.8324, 0.0003], ["Ga", 0.5051, 0.9991, 0.0046], ["Ga", 0.6697, 0.3319, 0.9986], ["Ga", 0.8358, 0.6636, 0.0006], ["Ga", 0.8416, 0.1704, 0.9991], ["N", 0.17, 0.6651, 0.0131], ["N", 0.3362, 0.9971, 0.0132], ["N", 0.1722, 0.169, 0.0137], ["N", 0.3354, 0.5013, 0.012], ["N", 0.5019, 0.8296, 0.0116], ["N", 0.502, 0.3298, 0.0129], ["N", 0.667, 0.6637, 0.0133], ["N", 0.8358, 0.0019, 0.0131], ["N", 0.6716, 0.1654, 0.0126], ["N", 0.8341, 0.4959, 0.0131], ["N", 0.0005, 0.8303, 0.0148], ["N", 0.0036, 0.3358, 0.0132], ["Ga", 0.167, 0.6656, 0.0527], ["Ga", 0.3327, 1.0, 0.0534], ["Ga", 0.168, 0.1679, 0.053], ["Ga", 0.3334, 0.5002, 0.0522], ["Ga", 0.4997, 0.831, 0.0528], ["Ga", 0.5005, 0.3329, 0.0525], ["Ga", 0.6669, 0.6659, 0.0529], ["Ga", 0.8337, 0.0008, 0.0528], ["Ga", 0.6689, 0.1682, 0.053], ["Ga", 0.8337, 0.4994, 0.0526], ["Ga", 0.9996, 0.8325, 0.0536], ["Ga", 0.0008, 0.3342, 0.0526], ["N", 0.0, 0.5, 0.0659], ["N", 0.1667, 0.8333, 0.0659], ["N", 0.0, 0.0, 0.0659], ["N", 0.1667, 0.3333, 0.0659], ["N", 0.3333, 0.6667, 0.0659], ["N", 0.3333, 0.1667, 0.0659], ["N", 0.5, 0.5, 0.0659], ["N", 0.6667, 0.8333, 0.0659], ["N", 0.5, 0.0, 0.0659], ["N", 0.6667, 0.3333, 0.0659], ["N", 0.8333, 0.6667, 0.0659], ["N", 0.8333, 0.1667, 0.0659], ["Ga", 0.0, 0.5, 0.1058], ["Ga", 0.1667, 0.8333, 0.1058], ["Ga", 0.0, 0.0, 0.1058], ["Ga", 0.1667, 0.3333, 0.1058], ["Ga", 0.3333, 0.6667, 0.1058], ["Ga", 0.3333, 0.1667, 0.1058], ["Ga", 0.5, 0.5, 0.1058], ["Ga", 0.6667, 0.8333, 0.1058], ["Ga", 0.5, 0.0, 0.1058], ["Ga", 0.6667, 0.3333, 0.1058], ["Ga", 0.8333, 0.6667, 0.1058], ["Ga", 0.8333, 0.1667, 0.1058], ["N", 0.1667, 0.6667, 0.1188], ["N", 0.3333, 1.0, 0.1188], ["N", 0.1667, 0.1667, 0.1188], ["N", 0.3333, 0.5, 0.1188], ["N", 0.5, 0.8333, 0.1188], ["N", 0.5, 0.3333, 0.1188], ["N", 0.6667, 0.6667, 0.1188], ["N", 0.8333, 1.0, 0.1188], ["N", 0.6667, 0.1667, 0.1188], ["N", 0.8333, 0.5, 0.1188], ["N", 0.0, 0.8333, 0.1188], ["N", 1.0, 0.3333, 0.1188], ["Ga", 0.1667, 0.6667, 0.1587], ["Ga", 0.3333, 1.0, 0.1587], ["Ga", 0.1667, 0.1667, 0.1587], ["Ga", 0.3333, 0.5, 0.1587], ["Ga", 0.5, 0.8333, 0.1587], ["Ga", 0.5, 0.3333, 0.1587], ["Ga", 0.6667, 0.6667, 0.1587], ["Ga", 0.8333, 1.0, 0.1587], ["Ga", 0.6667, 0.1667, 0.1587], ["Ga", 0.8333, 0.5, 0.1587], ["Ga", 0.0, 0.8333, 0.1587], ["Ga", 1.0, 0.3333, 0.1587], ["N", 0.0, 0.5, 0.1717], ["N", 0.1667, 0.8333, 0.1717], ["N", 0.0, 0.0, 0.1717], ["N", 0.1667, 0.3333, 0.1717], ["N", 0.3333, 0.6667, 0.1717], ["N", 0.3333, 0.1667, 0.1717], ["N", 0.5, 0.5, 0.1717], ["N", 0.6667, 0.8333, 0.1717], ["N", 0.5, 0.0, 0.1717], ["N", 0.6667, 0.3333, 0.1717], ["N", 0.8333, 0.6667, 0.1717], ["N", 0.8333, 0.1667, 0.1717], ["Ga", 0.0, 0.5, 0.2115], ["Ga", 0.1667, 0.8333, 0.2115], ["Ga", 0.0, 0.0, 0.2115], ["Ga", 0.1667, 0.3333, 0.2115], ["Ga", 0.3333, 0.6667, 0.2115], ["Ga", 0.3333, 0.1667, 0.2115], ["Ga", 0.5, 0.5, 0.2115], ["Ga", 0.6667, 0.8333, 0.2115], ["Ga", 0.5, 0.0, 0.2115], ["Ga", 0.6667, 0.3333, 0.2115], ["Ga", 0.8333, 0.6667, 0.2115], ["Ga", 0.8333, 0.1667, 0.2115], ["N", 0.1667, 0.6667, 0.2246], ["N", 0.3333, 1.0, 0.2246], ["N", 0.1667, 0.1667, 0.2246], ["N", 0.3333, 0.5, 0.2246], ["N", 0.5, 0.8333, 0.2246], ["N", 0.5, 0.3333, 0.2246], ["N", 0.6667, 0.6667, 0.2246], ["N", 0.8333, 1.0, 0.2246], ["N", 0.6667, 0.1667, 0.2246], ["N", 0.8333, 0.5, 0.2246], ["N", 0.0, 0.8333, 0.2246], ["N", 1.0, 0.3333, 0.2246], ["H", 0.3333, 1.0, 0.2453], ["H", 0.1667, 0.1667, 0.2453], ["H", 0.3333, 0.5, 0.2453], ["H", 0.5, 0.8333, 0.2453], ["H", 0.6667, 0.6667, 0.2453], ["H", 0.6667, 0.1667, 0.2453], ["H", 0.8333, 0.5, 0.2453], ["H", 0.0, 0.8333, 0.2453], ["H", 1.0, 0.3333, 0.2453], ["O", 0.3339, 0.8731, 0.7128], ["O", 0.831, 0.6608, 0.6085], ["Zn", 0.6396, 0.836, 0.6793], ["O", 0.3231, 0.5906, 0.7529], ["Zn", 0.0297, 0.597, 0.6881], ["O", 0.6604, 0.3086, 0.9618], ["Zn", 0.5232, 0.6861, 0.8163], ["Zn", 0.3234, 0.8405, 0.6714], ["O", 0.0628, 0.3516, 0.9046], ["O", 0.7534, 0.6638, 0.8458], ["O", 0.681, 0.5601, 0.9138], ["Zn", 0.6923, 0.5373, 0.7795], ["O", 0.3357, 0.438, 0.9093], ["O", 0.991, 0.4905, 0.611], ["O", 0.8687, 0.1971, 0.9617], ["O", 0.6554, 0.3326, 0.6082], ["O", 0.2625, 0.2348, 0.7534], ["Zn", 0.7637, 0.8353, 0.8505], ["Zn", 0.0969, 0.0927, 0.7338], ["O", 0.5318, 0.9151, 0.7624], ["Zn", 0.7039, 0.3241, 0.7164], ["O", 0.5856, 0.402, 0.8646], ["Zn", 0.7499, 0.4373, 0.6521], ["O", 0.7762, 0.7105, 0.7177], ["O", 0.5955, 0.9833, 0.9479], ["Zn", 0.8851, 0.2706, 0.8845], ["O", 0.2089, 0.8801, 0.7592], ["O", 0.1949, 0.6508, 0.669], ["Zn", 0.3373, 0.4941, 0.9472], ["Zn", 0.6704, 0.6428, 0.9469], ["Zn", 0.2822, 0.4145, 0.7372], ["O", 0.6698, 0.8357, 0.61], ["Zn", 0.2683, 0.0115, 0.8322], ["O", 0.8831, 0.6928, 0.7701], ["Zn", 0.5606, 0.1011, 0.6752], ["O", 0.6294, 0.8632, 0.8321], ["O", 0.3256, 0.659, 0.9588], ["O", 0.9095, 0.0075, 0.8624], ["O", 0.9354, 0.3783, 0.8516], ["O", 0.7215, 0.2196, 0.9026], ["O", 0.8361, 0.0059, 0.923], ["Si", 0.2593, 0.7399, 0.8231], ["Zn", 0.0955, 0.2572, 0.6815], ["Zn", 0.8016, 0.8048, 0.7575], ["Zn", 0.8715, 0.6078, 0.7344], ["O", 0.8941, 0.4612, 0.7143], ["O", 0.3578, 0.9095, 0.8164], ["Zn", 0.0068, 0.1333, 0.9463], ["Zn", 0.971, 0.2503, 0.7956], ["O", 0.5296, 0.9105, 0.6622], ["Zn", 0.6948, 0.6792, 0.6294], ["O", 0.0994, 0.9668, 0.8081], ["O", 0.5997, 0.4827, 0.6524], ["Zn", 0.0602, 0.5485, 0.8674], ["Zn", 0.5081, 0.4446, 0.8966], ["O", 0.3342, 0.6533, 0.812], ["O", 0.0285, 0.0024, 0.9661], ["O", 0.4966, 0.4819, 0.9623], ["Zn", 0.14, 0.674, 0.9404], ["Si", 0.3433, 0.5175, 0.6201], ["O", 0.3617, 0.0245, 0.6608], ["Zn", 0.8523, 0.7385, 0.6813], ["Zn", 0.1618, 0.1792, 0.6298], ["O", 0.0116, 0.5156, 0.9616], ["Zn", 0.4615, 0.2719, 0.7411], ["O", 0.2021, 0.3763, 0.6085], ["O", 0.1331, 0.1594, 0.9121], ["O", 0.889, 0.0013, 0.7528], ["Zn", 0.0005, 0.6687, 0.625], ["Zn", 0.4914, 0.8544, 0.7233], ["O", 0.2139, 0.7185, 0.8549], ["O", 0.1223, 0.6747, 0.8029], ["O", 0.9764, 0.1205, 0.7086], ["O", 0.722, 0.2559, 0.6588], ["O", 0.494, 0.0046, 0.6082], ["Zn", 0.2786, 0.1305, 0.8926], ["O", 0.993, 0.8321, 0.9101], ["Zn", 0.5069, 0.3155, 0.9454], ["Zn", 0.389, 0.9569, 0.776], ["Zn", 0.5915, 0.2378, 0.88], ["O", 0.1959, 0.0135, 0.7155], ["Zn", 0.9956, 0.3782, 0.7315], ["Zn", 0.7049, 0.1877, 0.9412], ["Zn", 0.2074, 0.1493, 0.7883], ["Zn", 0.4265, 0.4111, 0.6734], ["Si", 0.6315, 0.5083, 0.8392], ["Zn", 0.9558, 0.9727, 0.8976], ["O", 0.8394, 0.6658, 0.9638], ["O", 0.4567, 0.241, 0.9076], ["Si", 0.1989, 0.8738, 0.726], ["O", 0.5136, 0.1613, 0.7721], ["Zn", 0.9905, 0.8341, 0.9494], ["O", 0.2003, 0.9846, 0.8681], ["O", 0.1659, 0.8283, 0.6095], ["Zn", 0.8659, 0.6219, 0.9074], ["O", 0.9988, 0.1976, 0.648], ["O", 0.7822, 0.8309, 0.658], ["Si", 0.8363, 0.0632, 0.7272], ["O", 0.5767, 0.7845, 0.9161], ["O", 0.3569, 0.5204, 0.6525], ["O", 0.6833, 0.4386, 0.8143], ["O", 0.3501, 0.2041, 0.8181], ["O", 0.155, 0.4109, 0.7072], ["O", 0.3327, 0.1806, 0.6096], ["O", 0.4279, 0.4078, 0.7133], ["O", 0.1152, 0.2303, 0.8119], ["Si", 0.1857, 0.3132, 0.8974], ["Zn", 0.0204, 0.3713, 0.9443], ["O", 0.6944, 0.8207, 0.9631], ["Zn", 0.3025, 0.3437, 0.832], ["O", 0.0155, 0.0239, 0.6092], ["O", 0.3556, 0.6625, 0.6083], ["Zn", 0.5104, 0.849, 0.6245], ["Zn", 0.1867, 0.5659, 0.78], ["O", 0.4889, 0.508, 0.829], ["Zn", 0.1549, 0.8194, 0.8887], ["O", 0.2545, 0.2303, 0.6668], ["Zn", 0.4256, 0.8054, 0.9283], ["Zn", 0.3161, 0.0005, 0.6229], ["Zn", 0.6249, 0.0253, 0.8297], ["O", 0.6565, 0.4359, 0.7456], ["O", 0.7757, 0.1777, 0.8022], ["O", 0.4868, 0.6929, 0.703], ["Zn", 0.9772, 0.3282, 0.6271], ["O", 0.6939, 0.9535, 0.7122], ["Zn", 0.494, 0.7252, 0.7665], ["O", 0.1635, 0.333, 0.9618], ["Zn", 0.666, 0.1724, 0.6226], ["O", 0.6298, 0.683, 0.7793], ["O", 0.8094, 0.1902, 0.7374], ["O", 0.0472, 0.3883, 0.7685], ["O", 0.3514, 0.1514, 0.9626], ["O", 0.2123, 0.2857, 0.8665], ["Zn", 0.8555, 0.0039, 0.6297], ["Zn", 0.3028, 0.9892, 0.9443], ["O", 0.4786, 0.5094, 0.6067], ["O", 0.519, 0.1939, 0.7068], ["O", 0.8196, 0.1538, 0.6082], ["Si", 0.6836, 0.9075, 0.9365], ["Zn", 0.057, 0.7972, 0.7883], ["Zn", 0.3264, 0.1306, 0.6877], ["Zn", 0.5012, 0.3493, 0.6222], ["Zn", 0.673, 0.1261, 0.7675], ["Zn", 0.0419, 0.065, 0.8351], ["O", 0.0342, 0.6162, 0.9021], ["O", 0.0541, 0.7411, 0.7157], ["O", 0.9079, 0.6212, 0.6617], ["O", 0.2917, 0.8562, 0.9186], ["Zn", 0.5819, 0.5881, 0.7174], ["O", 0.5989, 0.1728, 0.8419], ["Zn", 0.5278, 0.2326, 0.8088], ["Zn", 0.2992, 0.5796, 0.6875], ["Zn", 0.786, 0.3263, 0.8273], ["O", 0.158, 0.8272, 0.9645]]}, "structure_after_r2scan": {"lattice_angstrom": [[9.567, 5.524, 0.0], [-9.567, 5.524, 0.0], [0.0, 0.0, 49.111]], "sites_fractional": [["Ga", 0.9973, 0.4988, 0.5732], ["Ga", 0.1617, 0.8317, 0.5727], ["Ga", 0.0007, 0.0021, 0.5728], ["Ga", 0.169, 0.3383, 0.5707], ["Ga", 0.3325, 0.6699, 0.5705], ["Ga", 0.3312, 0.1697, 0.5717], ["Ga", 0.4985, 0.5049, 0.5692], ["Ga", 0.6679, 0.8368, 0.5723], ["Ga", 0.4979, 0.0029, 0.5708], ["Ga", 0.6678, 0.338, 0.5712], ["Ga", 0.832, 0.6681, 0.5721], ["Ga", 0.8303, 0.1647, 0.5705], ["N", 0.1643, 0.6662, 0.5591], ["N", 0.3294, 0.0011, 0.559], ["N", 0.1665, 0.1706, 0.5586], ["N", 0.3322, 0.504, 0.5572], ["N", 0.5002, 0.8362, 0.5586], ["N", 0.4984, 0.3366, 0.5585], ["N", 0.6661, 0.6701, 0.5584], ["N", 0.8335, 0.9999, 0.5583], ["N", 0.6649, 0.1689, 0.558], ["N", 0.8345, 0.5024, 0.5584], ["N", 0.9988, 0.8354, 0.5587], ["N", 0.9998, 0.3339, 0.559], ["Ga", 0.1658, 0.6665, 0.519], ["Ga", 0.3323, 0.9998, 0.5189], ["Ga", 0.1663, 0.1668, 0.5187], ["Ga", 0.3329, 0.5004, 0.5178], ["Ga", 0.5006, 0.8338, 0.5186], ["Ga", 0.4998, 0.3333, 0.5185], ["Ga", 0.6676, 0.6678, 0.5186], ["Ga", 0.8337, 0.9996, 0.5187], ["Ga", 0.6664, 0.1671, 0.5184], ["Ga", 0.8339, 0.5006, 0.5188], ["Ga", 0.9999, 0.8338, 0.5191], ["Ga", 0.0, 0.3339, 0.5188], ["N", 0.0, 0.5, 0.5054], ["N", 0.1667, 0.8333, 0.5054], ["N", 0.0, 0.0, 0.5054], ["N", 0.1667, 0.3333, 0.5054], ["N", 0.3333, 0.6667, 0.5054], ["N", 0.3333, 0.1667, 0.5054], ["N", 0.5, 0.5, 0.5054], ["N", 0.6667, 0.8333, 0.5054], ["N", 0.5, 0.0, 0.5054], ["N", 0.6667, 0.3333, 0.5054], ["N", 0.8333, 0.6667, 0.5054], ["N", 0.8333, 0.1667, 0.5054], ["Ga", 0.0, 0.5, 0.4655], ["Ga", 0.1667, 0.8333, 0.4655], ["Ga", 0.0, 0.0, 0.4655], ["Ga", 0.1667, 0.3333, 0.4655], ["Ga", 0.3333, 0.6667, 0.4655], ["Ga", 0.3333, 0.1667, 0.4655], ["Ga", 0.5, 0.5, 0.4655], ["Ga", 0.6667, 0.8333, 0.4655], ["Ga", 0.5, 0.0, 0.4655], ["Ga", 0.6667, 0.3333, 0.4655], ["Ga", 0.8333, 0.6667, 0.4655], ["Ga", 0.8333, 0.1667, 0.4655], ["N", 0.1667, 0.6667, 0.4525], ["N", 0.3333, 1.0, 0.4525], ["N", 0.1667, 0.1667, 0.4525], ["N", 0.3333, 0.5, 0.4525], ["N", 0.5, 0.8333, 0.4525], ["N", 0.5, 0.3333, 0.4525], ["N", 0.6667, 0.6667, 0.4525], ["N", 0.8333, 1.0, 0.4525], ["N", 0.6667, 0.1667, 0.4525], ["N", 0.8333, 0.5, 0.4525], ["N", 0.0, 0.8333, 0.4525], ["N", 1.0, 0.3333, 0.4525], ["Ga", 0.1667, 0.6667, 0.4127], ["Ga", 0.3333, 1.0, 0.4127], ["Ga", 0.1667, 0.1667, 0.4127], ["Ga", 0.3333, 0.5, 0.4127], ["Ga", 0.5, 0.8333, 0.4127], ["Ga", 0.5, 0.3333, 0.4127], ["Ga", 0.6667, 0.6667, 0.4127], ["Ga", 0.8333, 1.0, 0.4127], ["Ga", 0.6667, 0.1667, 0.4127], ["Ga", 0.8333, 0.5, 0.4127], ["Ga", 0.0, 0.8333, 0.4127], ["Ga", 1.0, 0.3333, 0.4127], ["N", 0.0, 0.5, 0.3996], ["N", 0.1667, 0.8333, 0.3996], ["N", 0.0, 0.0, 0.3996], ["N", 0.1667, 0.3333, 0.3996], ["N", 0.3333, 0.6667, 0.3996], ["N", 0.3333, 0.1667, 0.3996], ["N", 0.5, 0.5, 0.3996], ["N", 0.6667, 0.8333, 0.3996], ["N", 0.5, 0.0, 0.3996], ["N", 0.6667, 0.3333, 0.3996], ["N", 0.8333, 0.6667, 0.3996], ["N", 0.8333, 0.1667, 0.3996], ["Ga", 0.0, 0.5, 0.3598], ["Ga", 0.1667, 0.8333, 0.3598], ["Ga", 0.0, 0.0, 0.3598], ["Ga", 0.1667, 0.3333, 0.3598], ["Ga", 0.3333, 0.6667, 0.3598], ["Ga", 0.3333, 0.1667, 0.3598], ["Ga", 0.5, 0.5, 0.3598], ["Ga", 0.6667, 0.8333, 0.3598], ["Ga", 0.5, 0.0, 0.3598], ["Ga", 0.6667, 0.3333, 0.3598], ["Ga", 0.8333, 0.6667, 0.3598], ["Ga", 0.8333, 0.1667, 0.3598], ["N", 0.1667, 0.6667, 0.3467], ["N", 0.3333, 1.0, 0.3467], ["N", 0.1667, 0.1667, 0.3467], ["N", 0.3333, 0.5, 0.3467], ["N", 0.5, 0.8333, 0.3467], ["N", 0.5, 0.3333, 0.3467], ["N", 0.6667, 0.6667, 0.3467], ["N", 0.8333, 1.0, 0.3467], ["N", 0.6667, 0.1667, 0.3467], ["N", 0.8333, 0.5, 0.3467], ["N", 0.0, 0.8333, 0.3467], ["N", 1.0, 0.3333, 0.3467], ["H", 0.3333, 1.0, 0.326], ["H", 0.1667, 0.1667, 0.326], ["H", 0.3333, 0.5, 0.326], ["H", 0.5, 0.8333, 0.326], ["H", 0.6667, 0.6667, 0.326], ["H", 0.6667, 0.1667, 0.326], ["H", 0.8333, 0.5, 0.326], ["H", 0.0, 0.8333, 0.326], ["H", 1.0, 0.3333, 0.326], ["Ga", 0.0004, 0.4994, 0.0003], ["Ga", 0.1629, 0.8283, 0.9993], ["Ga", 0.0021, 0.9999, 0.0027], ["Ga", 0.1668, 0.3324, 0.9999], ["Ga", 0.3314, 0.6663, 0.9981], ["Ga", 0.3322, 0.1606, 1.0], ["Ga", 0.4988, 0.4945, 0.0006], ["Ga", 0.6686, 0.8304, 0.0008], ["Ga", 0.5135, 0.9987, 0.9976], ["Ga", 0.6673, 0.3314, 0.9985], ["Ga", 0.8358, 0.6641, 1.0], ["Ga", 0.8391, 0.1729, 0.9996], ["N", 0.1675, 0.6661, 0.0129], ["N", 0.3389, 0.9937, 0.011], ["N", 0.1705, 0.1683, 0.0137], ["N", 0.3344, 0.5009, 0.0123], ["N", 0.5006, 0.8301, 0.0122], ["N", 0.4998, 0.3289, 0.0129], ["N", 0.6676, 0.6629, 0.0128], ["N", 0.8327, 0.0015, 0.0129], ["N", 0.6695, 0.1664, 0.0124], ["N", 0.8321, 0.497, 0.0129], ["N", 0.9999, 0.8309, 0.0139], ["N", 0.0036, 0.3355, 0.0138], ["Ga", 0.167, 0.6667, 0.0525], ["Ga", 0.3345, 0.9987, 0.0518], ["Ga", 0.168, 0.1679, 0.0531], ["Ga", 0.3332, 0.5005, 0.0523], ["Ga", 0.4993, 0.833, 0.0523], ["Ga", 0.5003, 0.3327, 0.0525], ["Ga", 0.667, 0.666, 0.0527], ["Ga", 0.8329, 0.0008, 0.0528], ["Ga", 0.6668, 0.1666, 0.0523], ["Ga", 0.8328, 0.4993, 0.0525], ["Ga", 0.0001, 0.8325, 0.0532], ["Ga", 0.0006, 0.3338, 0.053], ["N", 0.0, 0.5, 0.0659], ["N", 0.1667, 0.8333, 0.0659], ["N", 0.0, 0.0, 0.0659], ["N", 0.1667, 0.3333, 0.0659], ["N", 0.3333, 0.6667, 0.0659], ["N", 0.3333, 0.1667, 0.0659], ["N", 0.5, 0.5, 0.0659], ["N", 0.6667, 0.8333, 0.0659], ["N", 0.5, 0.0, 0.0659], ["N", 0.6667, 0.3333, 0.0659], ["N", 0.8333, 0.6667, 0.0659], ["N", 0.8333, 0.1667, 0.0659], ["Ga", 0.0, 0.5, 0.1058], ["Ga", 0.1667, 0.8333, 0.1058], ["Ga", 0.0, 0.0, 0.1058], ["Ga", 0.1667, 0.3333, 0.1058], ["Ga", 0.3333, 0.6667, 0.1058], ["Ga", 0.3333, 0.1667, 0.1058], ["Ga", 0.5, 0.5, 0.1058], ["Ga", 0.6667, 0.8333, 0.1058], ["Ga", 0.5, 0.0, 0.1058], ["Ga", 0.6667, 0.3333, 0.1058], ["Ga", 0.8333, 0.6667, 0.1058], ["Ga", 0.8333, 0.1667, 0.1058], ["N", 0.1667, 0.6667, 0.1188], ["N", 0.3333, 1.0, 0.1188], ["N", 0.1667, 0.1667, 0.1188], ["N", 0.3333, 0.5, 0.1188], ["N", 0.5, 0.8333, 0.1188], ["N", 0.5, 0.3333, 0.1188], ["N", 0.6667, 0.6667, 0.1188], ["N", 0.8333, 1.0, 0.1188], ["N", 0.6667, 0.1667, 0.1188], ["N", 0.8333, 0.5, 0.1188], ["N", 0.0, 0.8333, 0.1188], ["N", 1.0, 0.3333, 0.1188], ["Ga", 0.1667, 0.6667, 0.1587], ["Ga", 0.3333, 1.0, 0.1587], ["Ga", 0.1667, 0.1667, 0.1587], ["Ga", 0.3333, 0.5, 0.1587], ["Ga", 0.5, 0.8333, 0.1587], ["Ga", 0.5, 0.3333, 0.1587], ["Ga", 0.6667, 0.6667, 0.1587], ["Ga", 0.8333, 1.0, 0.1587], ["Ga", 0.6667, 0.1667, 0.1587], ["Ga", 0.8333, 0.5, 0.1587], ["Ga", 0.0, 0.8333, 0.1587], ["Ga", 1.0, 0.3333, 0.1587], ["N", 0.0, 0.5, 0.1717], ["N", 0.1667, 0.8333, 0.1717], ["N", 0.0, 0.0, 0.1717], ["N", 0.1667, 0.3333, 0.1717], ["N", 0.3333, 0.6667, 0.1717], ["N", 0.3333, 0.1667, 0.1717], ["N", 0.5, 0.5, 0.1717], ["N", 0.6667, 0.8333, 0.1717], ["N", 0.5, 0.0, 0.1717], ["N", 0.6667, 0.3333, 0.1717], ["N", 0.8333, 0.6667, 0.1717], ["N", 0.8333, 0.1667, 0.1717], ["Ga", 0.0, 0.5, 0.2115], ["Ga", 0.1667, 0.8333, 0.2115], ["Ga", 0.0, 0.0, 0.2115], ["Ga", 0.1667, 0.3333, 0.2115], ["Ga", 0.3333, 0.6667, 0.2115], ["Ga", 0.3333, 0.1667, 0.2115], ["Ga", 0.5, 0.5, 0.2115], ["Ga", 0.6667, 0.8333, 0.2115], ["Ga", 0.5, 0.0, 0.2115], ["Ga", 0.6667, 0.3333, 0.2115], ["Ga", 0.8333, 0.6667, 0.2115], ["Ga", 0.8333, 0.1667, 0.2115], ["N", 0.1667, 0.6667, 0.2246], ["N", 0.3333, 1.0, 0.2246], ["N", 0.1667, 0.1667, 0.2246], ["N", 0.3333, 0.5, 0.2246], ["N", 0.5, 0.8333, 0.2246], ["N", 0.5, 0.3333, 0.2246], ["N", 0.6667, 0.6667, 0.2246], ["N", 0.8333, 1.0, 0.2246], ["N", 0.6667, 0.1667, 0.2246], ["N", 0.8333, 0.5, 0.2246], ["N", 0.0, 0.8333, 0.2246], ["N", 1.0, 0.3333, 0.2246], ["H", 0.3333, 1.0, 0.2453], ["H", 0.1667, 0.1667, 0.2453], ["H", 0.3333, 0.5, 0.2453], ["H", 0.5, 0.8333, 0.2453], ["H", 0.6667, 0.6667, 0.2453], ["H", 0.6667, 0.1667, 0.2453], ["H", 0.8333, 0.5, 0.2453], ["H", 0.0, 0.8333, 0.2453], ["H", 1.0, 0.3333, 0.2453], ["O", 0.3163, 0.8623, 0.7134], ["O", 0.825, 0.6603, 0.609], ["Zn", 0.6099, 0.8046, 0.6837], ["O", 0.3006, 0.536, 0.7632], ["Zn", 0.0125, 0.5785, 0.6904], ["O", 0.6531, 0.3151, 0.9612], ["Zn", 0.4992, 0.6812, 0.8116], ["Zn", 0.3022, 0.8241, 0.672], ["O", 0.0498, 0.3656, 0.9025], ["O", 0.7539, 0.674, 0.8511], ["O", 0.6526, 0.6023, 0.91], ["Zn", 0.6738, 0.5266, 0.7814], ["O", 0.3189, 0.4399, 0.9098], ["O", 0.9908, 0.4907, 0.6109], ["O", 0.8676, 0.2103, 0.9623], ["O", 0.6506, 0.3284, 0.6084], ["O", 0.2423, 0.209, 0.7557], ["Zn", 0.7508, 0.8479, 0.8499], ["Zn", 0.0759, 0.0731, 0.7353], ["O", 0.5123, 0.8939, 0.7638], ["Zn", 0.6877, 0.3033, 0.7215], ["O", 0.5928, 0.4131, 0.8673], ["Zn", 0.7365, 0.4201, 0.6555], ["O", 0.7584, 0.6811, 0.7194], ["O", 0.5814, 0.9988, 0.9594], ["Zn", 0.8519, 0.2054, 0.8794], ["O", 0.1954, 0.8688, 0.7608], ["O", 0.1795, 0.632, 0.6718], ["Zn", 0.3354, 0.4998, 0.9478], ["Zn", 0.6627, 0.6445, 0.9469], ["Zn", 0.2673, 0.3884, 0.7391], ["O", 0.6698, 0.8406, 0.6105], ["Zn", 0.2511, 0.0053, 0.8325], ["O", 0.8659, 0.6811, 0.7721], ["Zn", 0.545, 0.0825, 0.6766], ["O", 0.6112, 0.855, 0.8302], ["O", 0.3244, 0.6597, 0.9603], ["O", 0.8788, 0.0363, 0.8644], ["O", 0.918, 0.3562, 0.8522], ["O", 0.7155, 0.2115, 0.9021], ["O", 0.796, 0.0083, 0.9262], ["Si", 0.2314, 0.7234, 0.8283], ["Zn", 0.0845, 0.2542, 0.6831], ["Zn", 0.7811, 0.7894, 0.7582], ["Zn", 0.8746, 0.6022, 0.7378], ["O", 0.8763, 0.4475, 0.7179], ["O", 0.3386, 0.894, 0.8214], ["Zn", 0.9873, 0.1384, 0.9474], ["Zn", 0.9534, 0.2504, 0.8027], ["O", 0.5077, 0.8869, 0.6644], ["Zn", 0.6845, 0.6733, 0.6296], ["O", 0.0797, 0.9589, 0.8103], ["O", 0.5867, 0.4639, 0.6545], ["Zn", 0.0237, 0.5156, 0.8745], ["Zn", 0.4903, 0.4454, 0.8972], ["O", 0.305, 0.6319, 0.8198], ["O", 0.0135, 0.0076, 0.9661], ["O", 0.4927, 0.4808, 0.9622], ["Zn", 0.9867, 0.6338, 0.9404], ["Si", 0.3414, 0.5176, 0.6215], ["O", 0.3474, 0.0122, 0.6621], ["Zn", 0.8229, 0.7088, 0.6823], ["Zn", 0.1544, 0.1728, 0.6314], ["O", 0.9953, 0.5051, 0.9632], ["Zn", 0.4322, 0.2259, 0.7464], ["O", 0.2014, 0.3763, 0.6094], ["O", 0.1052, 0.1641, 0.9125], ["O", 0.8703, 0.9833, 0.7521], ["Zn", 0.9895, 0.6607, 0.626], ["Zn", 0.4923, 0.8917, 0.7239], ["O", 0.1704, 0.7009, 0.8592], ["O", 0.106, 0.6691, 0.8057], ["O", 0.9653, 0.1181, 0.7102], ["O", 0.7034, 0.2369, 0.6601], ["O", 0.4896, 0.9996, 0.6089], ["Zn", 0.2583, 0.1279, 0.8939], ["O", 0.9613, 0.8451, 0.9074], ["Zn", 0.4904, 0.3089, 0.946], ["Zn", 0.3687, 0.9283, 0.78], ["Zn", 0.5821, 0.2373, 0.8823], ["O", 0.18, 0.0017, 0.7166], ["Zn", 0.9842, 0.3698, 0.7368], ["Zn", 0.7082, 0.2002, 0.9411], ["Zn", 0.1797, 0.1398, 0.7916], ["Zn", 0.4125, 0.405, 0.6741], ["Si", 0.6299, 0.5163, 0.8418], ["Zn", 0.9137, 0.9832, 0.8999], ["O", 0.8383, 0.6667, 0.9619], ["O", 0.4394, 0.2448, 0.9075], ["Si", 0.1844, 0.8639, 0.7277], ["O", 0.4937, 0.136, 0.7762], ["Zn", 0.9727, 0.8504, 0.9465], ["O", 0.1602, 0.9958, 0.8667], ["O", 0.1579, 0.8233, 0.6102], ["Zn", 0.8211, 0.6557, 0.8922], ["O", 0.9914, 0.1966, 0.6488], ["O", 0.7486, 0.8013, 0.6609], ["Si", 0.8228, 0.0564, 0.7279], ["O", 0.5295, 0.8192, 0.9181], ["O", 0.3551, 0.524, 0.654], ["O", 0.6771, 0.4425, 0.8169], ["O", 0.3357, 0.2045, 0.82], ["O", 0.1391, 0.4019, 0.711], ["O", 0.3279, 0.1759, 0.6102], ["O", 0.4044, 0.3865, 0.7132], ["O", 0.1038, 0.2315, 0.8157], ["Si", 0.1693, 0.3194, 0.8977], ["Zn", 0.028, 0.3838, 0.9432], ["O", 0.6654, 0.8113, 0.963], ["Zn", 0.2993, 0.3555, 0.8327], ["O", 0.0089, 0.0232, 0.6097], ["O", 0.3537, 0.6612, 0.6089], ["Zn", 0.5066, 0.8452, 0.6262], ["Zn", 0.1683, 0.5436, 0.7868], ["O", 0.4903, 0.5182, 0.8311], ["Zn", 0.1247, 0.818, 0.8872], ["O", 0.2415, 0.221, 0.6679], ["Zn", 0.3544, 0.7883, 0.9303], ["Zn", 0.3111, 0.9958, 0.6238], ["Zn", 0.5974, 0.0136, 0.8317], ["O", 0.6193, 0.4065, 0.7491], ["O", 0.7532, 0.1639, 0.8059], ["O", 0.4651, 0.6897, 0.7123], ["Zn", 0.9791, 0.3299, 0.6269], ["O", 0.6823, 0.9569, 0.7111], ["Zn", 0.4717, 0.6955, 0.7551], ["O", 0.1598, 0.3376, 0.962], ["Zn", 0.661, 0.1691, 0.6231], ["O", 0.6041, 0.6661, 0.7772], ["O", 0.7921, 0.1772, 0.7404], ["O", 0.0011, 0.3872, 0.775], ["O", 0.3343, 0.1497, 0.9627], ["O", 0.2012, 0.2845, 0.8674], ["Zn", 0.8471, 0.0074, 0.6289], ["Zn", 0.2742, 0.9882, 0.9434], ["O", 0.4786, 0.5105, 0.608], ["O", 0.5055, 0.1683, 0.7104], ["O", 0.818, 0.1575, 0.608], ["Si", 0.6428, 0.9107, 0.9405], ["Zn", 0.0403, 0.7901, 0.7911], ["Zn", 0.315, 0.1225, 0.6892], ["Zn", 0.4962, 0.3426, 0.6232], ["Zn", 0.6572, 0.1023, 0.7714], ["Zn", 0.0579, 0.0882, 0.8451], ["O", 0.9732, 0.6148, 0.9008], ["O", 0.0429, 0.7286, 0.7172], ["O", 0.8954, 0.605, 0.6628], ["O", 0.2813, 0.892, 0.9129], ["Zn", 0.5779, 0.5292, 0.7239], ["O", 0.5768, 0.1654, 0.8443], ["Zn", 0.5108, 0.2259, 0.8112], ["Zn", 0.2881, 0.5758, 0.6933], ["Zn", 0.7661, 0.3202, 0.8297], ["O", 0.1331, 0.8177, 0.9617]]}, "definitions": "The barrier for holes is the channel's valence edge less the insulator's, and that for electrons is the insulator's conduction edge less the channel's. By our own rule, the glass's valence edge passes over one filled level for every 20 anions, which in oxides usually puts it 0.2 to 0.7 eV under the highest, and with nitrogen can put it further. Its conduction edge passes over up to as many empty levels that are spread over fewer than ten atoms.", "run_times": ["r²SCAN and HSE06 on the channel's crystal (4 atoms): 11 s on 16 vCPUs (Intel Xeon).", "melt, quench and vibrations of the glass with PET-MAD, 6 runs (137 atoms): 2,350 to 3,089 s each on 4 vCPUs (AMD EPYC).", "r²SCAN relaxation of the glass in the DFT code, 6 runs (137 atoms): 147 to 1,502 s each on 16 vCPUs (AMD EPYC, Intel Xeon).", "levels of the glass in the DFT code, once with HSE06 and twice with dielectric-dependent PBE0, 6 runs (137 atoms): 474 to 1,198 s each on 16 vCPUs (AMD EPYC, Intel Xeon).", "melt and quench of the insulator on the channel with PET-MAD, 10 runs (322 atoms): 1,281 to 2,316 s each on 16 vCPUs (AMD EPYC).", "r²SCAN relaxation of the stack in the DFT code, 10 runs (412 atoms): 392 to 889 s each on 16 vCPUs (AMD EPYC, Intel Xeon)."]}